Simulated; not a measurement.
{"formula": "Ca2CoReO6", "space_group": "P2_1/c", "property": "phonon spectrum", "method": {"name": "harmonic phonons by finite displacements in r²SCAN+U", "program": "The DFT code for the forces and phonopy 4.13 for the interpolation, with our own scripts for the force constants and sums", "known_error": "In our tests on crystals that r²SCAN makes magnetic metals, the highest optical frequency at Γ, without any longitudinal shift, was typically 4% from the measured one and at worst 19% (12 crystals), but it gave a stable ferromagnet (hcp Co) a large imaginary mode in two programs."}, "notes": ["The force constants are from frozen waves at 8 distinct wavevectors, on a superlattice that is at least 10 Å across.", "The electrons are smeared by 0.15 eV, which weakens any anomaly that comes from the Fermi surface.", "The sums over the modes are given whether or not the crystal survives to each temperature, and leave out anharmonicity, thermal expansion, the electrons' part and the spins' part.", "The forces are those of its calculated ferrimagnetic order at 0 K.", "The k-points can move a metal's low modes far: in our tests a denser mesh raised one by half in one metal, and made a large imaginary one real in another.", "An instability that the Fermi surface causes between the calculated wavevectors could be missed, as could a weak one to a uniform strain.", "The Debye temperature is that of a Debye spectrum with the same mean frequency, and can lie far from the usual one, which rests on the sound waves.", "The dispersion's lines are in the reciprocal axes of the conventional cell, and run from Γ up to the wave that doubles the primitive cell. A point with * is interpolated, which is least sure for the lowest branches, and can make a real mode imaginary.", "Wavevectors q are in the reciprocal axes of the conventional cell.", "The values leave out spin–orbit coupling.", "The remaining notes are on the crystal's structure and ground state.", "The magnetic orders were compared without spin–orbit coupling, which is strong on Re, and can change which is lowest.", "r²SCAN+U can choose the wrong magnetic order, or give one to a crystal that really has none."], "caution": "Some of these results are doubtful; see the notes after them.", "values": {"has_imaginary_modes": false, "highest_frequency_cm-1": 786, "optical_frequencies_at_gamma_cm-1": [96, 105, 134, 145, 157, 157, 164, 166, 171, 180, 190, 193, 198, 200, 201, 210, 216, 217, 222, 233, 243, 244, 255, 256, 260, 278, 289, 290, 303, 305, 323, 326, 337, 345, 369, 372, 374, 385, 404, 419, 435, 444, 446, 455, 464, 491, 527, 560, 576, 581, 593, 605, 623, 634, 635, 711, 786], "frequencies_at_zone_boundary_cm-1": {"q = (0, 0, 1/2)": [69, 69, 74, 74, 123, 123, 138, 138, 164, 164, 177, 177, 184, 184, 188, 188, 192, 192, 208, 208, 214, 214, 237, 237, 252, 252, 262, 262, 285, 285, 294, 294, 317, 317, 337, 337, 361, 361, 370, 370, 402, 402, 420, 420, 442, 442, 452, 452, 516, 516, 538, 538, 579, 579, 627, 627, 636, 636, 758, 758], "q = (1/2, 1/2, 1/2)": [80, 80, 99, 99, 133, 133, 136, 136, 145, 145, 157, 157, 159, 159, 176, 176, 185, 185, 196, 196, 223, 223, 226, 226, 267, 267, 267, 267, 295, 295, 302, 302, 331, 331, 357, 357, 372, 372, 398, 398, 414, 414, 414, 414, 463, 463, 464, 464, 552, 552, 587, 587, 596, 596, 614, 614, 650, 650, 712, 712], "q = (0, 1/2, 0)": [81, 81, 96, 96, 113, 113, 136, 136, 159, 159, 165, 165, 171, 171, 177, 177, 190, 190, 213, 213, 225, 225, 232, 232, 263, 263, 267, 267, 279, 279, 297, 297, 326, 326, 344, 344, 359, 359, 392, 392, 400, 400, 428, 428, 445, 445, 465, 465, 542, 542, 551, 551, 585, 585, 598, 598, 672, 672, 738, 738], "q = (1/2, 0, 1/2)": [85, 85, 92, 92, 112, 112, 134, 134, 146, 146, 157, 157, 170, 170, 191, 191, 202, 202, 221, 221, 232, 232, 239, 239, 253, 253, 255, 255, 286, 286, 304, 304, 315, 315, 326, 326, 362, 362, 381, 381, 413, 413, 424, 424, 449, 449, 469, 469, 548, 548, 560, 560, 596, 596, 598, 598, 665, 665, 736, 736], "q = (0, 1/2, 1/2)": [85, 85, 92, 92, 115, 115, 126, 126, 135, 135, 165, 165, 193, 193, 200, 200, 203, 203, 208, 208, 220, 220, 230, 230, 248, 248, 265, 265, 281, 281, 301, 301, 315, 315, 343, 343, 357, 357, 390, 390, 392, 392, 433, 433, 452, 452, 460, 460, 537, 537, 548, 548, 569, 569, 613, 613, 691, 691, 731, 731], "q = (1/2, 0, 0)": [86, 90, 92, 104, 111, 114, 122, 125, 131, 146, 149, 170, 185, 188, 196, 196, 202, 206, 216, 220, 221, 232, 233, 238, 241, 260, 264, 268, 271, 278, 295, 300, 314, 319, 324, 343, 352, 375, 387, 390, 391, 393, 428, 433, 441, 458, 458, 466, 543, 546, 558, 567, 573, 575, 604, 614, 679, 689, 727, 735], "q = (1/2, 1/2, 0)": [98, 98, 106, 106, 111, 111, 128, 128, 133, 133, 144, 144, 173, 173, 177, 177, 192, 192, 217, 217, 222, 222, 230, 230, 252, 252, 272, 272, 286, 286, 322, 322, 329, 329, 346, 346, 372, 372, 397, 397, 404, 404, 419, 419, 455, 455, 464, 464, 538, 538, 588, 588, 602, 602, 635, 635, 647, 647, 708, 708]}, "dispersion_cm-1": {"(ζ, 0, 0)": {"ζ = 0": [0, 0, 0, 96, 105, 134, 145, 157, 157, 164, 166, 171, 180, 191, 193, 198, 200, 201, 210, 216, 217, 222, 233, 243, 244, 255, 256, 260, 278, 289, 290, 303, 305, 323, 326, 337, 345, 369, 372, 374, 385, 404, 419, 435, 444, 446, 455, 464, 491, 527, 560, 576, 581, 593, 605, 623, 634, 635, 711, 786], "ζ = 1/4*": [58, 63, 99, 100, 107, 129, 133, 135, 145, 155, 159, 164, 178, 181, 182, 189, 197, 212, 214, 218, 221, 225, 239, 246, 248, 259, 261, 266, 278, 282, 305, 305, 313, 315, 318, 337, 347, 369, 378, 386, 391, 411, 415, 433, 434, 447, 464, 467, 518, 532, 550, 574, 582, 584, 603, 617, 650, 657, 724, 768], "ζ = 1/2": [86, 90, 92, 104, 111, 114, 122, 125, 131, 146, 149, 170, 185, 188, 196, 196, 202, 206, 216, 220, 221, 232, 233, 238, 241, 260, 264, 268, 271, 278, 295, 300, 314, 319, 324, 343, 352, 375, 387, 390, 391, 393, 428, 433, 441, 458, 458, 466, 543, 546, 558, 567, 573, 575, 604, 614, 679, 689, 727, 735]}, "(0, ζ, 0)": {"ζ = 0": [0, 0, 0, 96, 105, 134, 145, 157, 157, 164, 166, 171, 180, 191, 193, 198, 200, 201, 210, 216, 217, 222, 233, 243, 244, 255, 256, 260, 278, 289, 290, 303, 305, 323, 326, 337, 345, 369, 372, 374, 385, 404, 419, 435, 444, 446, 455, 464, 491, 527, 560, 576, 581, 593, 605, 623, 634, 635, 711, 786], "ζ = 1/4*": [44, 53, 82, 96, 109, 126, 138, 145, 155, 161, 168, 171, 172, 174, 188, 190, 195, 202, 210, 217, 218, 220, 223, 240, 250, 262, 265, 275, 275, 281, 294, 297, 323, 325, 332, 339, 366, 366, 370, 381, 391, 402, 424, 426, 435, 459, 463, 465, 509, 528, 557, 575, 585, 591, 603, 603, 643, 664, 714, 773], "ζ = 1/2": [81, 81, 96, 96, 113, 113, 136, 136, 159, 159, 165, 165, 171, 171, 177, 177, 190, 190, 213, 213, 225, 225, 232, 232, 263, 263, 267, 267, 279, 279, 297, 297, 326, 326, 344, 344, 359, 359, 392, 392, 400, 400, 428, 428, 445, 445, 465, 465, 542, 542, 551, 551, 585, 585, 598, 598, 672, 672, 738, 738]}, "(0, 0, ζ)": {"ζ = 0": [0, 0, 0, 96, 105, 134, 145, 157, 157, 164, 166, 171, 180, 191, 193, 198, 200, 201, 210, 216, 217, 222, 233, 243, 244, 255, 256, 260, 278, 289, 290, 303, 305, 323, 326, 337, 345, 369, 372, 374, 385, 404, 419, 435, 444, 446, 455, 464, 491, 527, 560, 576, 581, 593, 605, 623, 634, 635, 711, 786], "ζ = 1/4*": [36, 39, 67, 90, 98, 132, 147, 148, 155, 161, 177, 180, 186, 187, 187, 192, 195, 197, 205, 211, 214, 227, 227, 243, 251, 253, 257, 262, 281, 286, 291, 302, 309, 322, 331, 337, 350, 367, 371, 372, 389, 406, 413, 437, 446, 446, 446, 461, 500, 523, 544, 568, 577, 582, 610, 632, 635, 636, 729, 779], "ζ = 1/2": [69, 69, 74, 74, 123, 123, 138, 138, 164, 164, 177, 177, 184, 184, 188, 188, 192, 192, 208, 208, 214, 214, 237, 237, 252, 252, 262, 262, 285, 285, 294, 294, 317, 317, 337, 337, 361, 361, 370, 370, 402, 402, 420, 420, 442, 442, 452, 452, 516, 516, 538, 538, 579, 579, 627, 627, 636, 636, 758, 758]}}, "density_of_states": {"bin_width_cm-1": 40, "percent_of_modes": [0, 2, 7, 9, 11, 11, 8, 7, 6, 7, 6, 6, 0, 5, 5, 4, 3, 1, 2, 0]}, "mean_frequency_cm-1": 330, "mean_frequency_by_element_cm-1": {"Ca": 207, "Co": 200, "Re": 195, "O": 415}, "debye_temperature_of_the_mean_frequency_K": 633, "widest_gap_cm-1": 22, "branch_groups": [{"branches": 48, "range_cm-1": [0, 469], "kinetic_energy_percent": {"O": 51, "Ca": 25, "Co": 12, "Re": 12}}, {"branches": 10, "range_cm-1": [491, 691], "kinetic_energy_percent": {"O": 97}}, {"branches": 2, "range_cm-1": [708, 786], "kinetic_energy_percent": {"O": 96}}], "zero_point_energy_meV_per_atom": 61.4, "vibrational_free_energy_meV_per_atom": {"50 K": 61, "100 K": 60, "200 K": 51, "298 K": 34, "600 K": -56, "1000 K": -231}, "vibrational_entropy_J_per_K_mol_atoms": {"50 K": 1.0, "100 K": 4.6, "200 K": 13.1, "298 K": 20.3, "600 K": 35.6, "1000 K": 47.8}, "isochoric_heat_capacity_J_per_K_mol_atoms": {"50 K": 2.7, "100 K": 8.3, "200 K": 16.0, "298 K": 19.8, "600 K": 23.4, "1000 K": 24.4}, "isochoric_specific_heat_at_298_K_J_per_g_K": 0.47, "mean_on_site_force_constant_N_per_m": {"Ca": 116, "Co": 153, "Re": 653, "O": 189}, "rms_displacement_along_one_axis_at_298_K_Å": {"Ca": 0.085, "Co": 0.07, "Re": 0.057, "O": 0.083}, "rms_displacement_along_one_axis_at_0_K_Å": {"Ca": 0.049, "Co": 0.04, "Re": 0.027, "O": 0.057}, "rms_displacement_by_axis_at_298_K_Å": {"Ca": {"a": 0.085, "b": 0.082, "c": 0.087}, "Co": {"a": 0.073, "b": 0.07, "c": 0.068}, "Re": {"a": 0.058, "b": 0.057, "c": 0.057}, "O": {"a": 0.083, "b": 0.084, "c": 0.083}}}, "structure": {"cell": {"a": 5.348, "b": 5.614, "c": 9.379, "beta": 124.89}, "sites": [["Ca", "4e", 0.2372, 0.0585, 0.7494], ["Co", "2a", 0, 0, 0], ["Re", "2d", 0.5, 0, 0.5], ["O", "4e", 0.1729, 0.1859, 0.4581], ["O", "4e", 0.2601, 0.7125, 0.4469], ["O", "4e", 0.3497, 0.0337, 0.2577]], "relaxed_in": "r²SCAN+U (U = 2.3 eV on Co)", "starting_structure": "a calculated one from the Open Quantum Materials Database"}, "ground_state": {"method": "r²SCAN+U", "program": "dft", "energy_above_hull_meV_per_atom": 0, "magnetic_order": "ferrimagnetic"}, "notes_on_the_results": {"notes": ["The zone's boundary is listed only where a wave doubles the cell. The softest mode there has 50% of its kinetic energy on Re, 21% on O, 17% on Ca and 12% on Co, and moves the atoms mostly along a.", "It's calculated as a metal, without LO–TO splitting, so if the real crystal has a gap, the top of each band of modes may be too low.", "The remaining notes are on the crystal's structure and ground state.", "The lowest calculated mixture of competing phases rests on the fitted energy of Co, with which that metal's compounds are usually off by 0.1 eV for each of its atoms, and seldom by over 0.3. Alloys and other metal-rich compounds of Co are left out in r²SCAN+U, and one of them might lower the mixture.", "The crystal has moments on Re, which has no U, and in our tests on such compounds so narrow a gap in r²SCAN+U was typically a seventh of HSE06's."]}, "run_times": {"this_property": ["r²SCAN+U single point, 145 runs (spin-polarised): from 35 s (20 atoms, 192 k-points) to 14 min (40 atoms, 96 k-points) on 16 vCPUs, summing to 9.5 h.", "phonopy, phonon spectrum and thermal properties from given force constants (20 atoms): 2 s on 4 vCPUs (AMD EPYC).", "phonopy, phonon density of states from given force constants (20 atoms): 2 s on 4 vCPUs (AMD EPYC).", "phonopy, phonon dispersion from given force constants (20 atoms): 1 s on 4 vCPUs (AMD EPYC).", "Together these used 152 vCPU-hours."]}}